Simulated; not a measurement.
{"formula": "LaGaF", "space_group": "R-3m", "property": "orbital make-up of the electronic states", "method": {"name": "r²SCAN, with Löwdin's projections of the states", "program": "our DFT code", "known_error": "In our tests on 61 crystals, our DFT code and VASP agreed within 0.05 eV on a centre and 1 point on a share nine times in ten, but another choice of orbitals often changes a share by 10 to 60% of itself, and typically moves a centre by 0.1 eV, or by 0.3 for an early metal's d and 0.7 for a metal's p."}, "notes": ["Our DFT code projects the states on free atoms' orbitals, made orthogonal by Löwdin's method, and our own script averages over energy, so counts and shares are approximate.", "A shell's centre is the mean energy of the middle 80% of its filled states, over all its element's atoms, and its marks are the means around their 10% and 90% points. Its count includes its share of the bonds, so a formally empty shell has one too.", "What a shell has below the lowest energy that is counted, as in the 2s bands of N, O and F, is left out, so its count can be short.", "Energies are from the valence-band top, and states are counted down to −12 eV, or −17 for Ga 4s. A shell may have gaps between its marks, so its centre is a mean and needn't be a level. Weight in a distant band can pull a mark far out, and the centre too.", "The shares of the highest filled and the lowest empty state are means over any states that are degenerate with them. Those within 0.3 eV can differ, since a flatter band nearby can outweigh that state.", "The rest of the states lies in shells that aren't named, such as most elements' outer s, or in no orbital, as between the atoms. Most metals' empty p shells aren't projected on, so their neighbours' counts and shares take in part of that weight.", "The d shell of La is wide enough to take in part of the neighbours' states, so its weight in the filled states can be too high.", "The f shell of La is empty in the free atom, so its count is mixed in from other states, and its weight in the filled states depends much on the projection.", "r²SCAN puts the empty f levels of La too low, so their share of the lowest empty states can be too high."], "caution": "The crystal's structure or ground state is in some doubt; see the notes after the results.", "values": {"filled_shells": {"La 5d": {"electrons_per_atom": 1.6, "centre_eV": -2.81, "lower_mark_eV": -7.6, "upper_mark_eV": -0.3}, "La 4f": {"electrons_per_atom": 0.2, "centre_eV": -2.2, "lower_mark_eV": -7.3, "upper_mark_eV": -0.1}, "Ga 4s": {"electrons_per_atom": 1.0, "centre_eV": -6.27, "lower_mark_eV": -8.5, "upper_mark_eV": -3.1}, "Ga 4p": {"electrons_per_atom": 2.2, "centre_eV": -1.97, "lower_mark_eV": -6.2, "upper_mark_eV": -0.5}, "F 2p": {"electrons_per_atom": 5.5, "centre_eV": -7.2, "lower_mark_eV": -7.7, "upper_mark_eV": -6.7}}, "shares_within_0.3_eV_of_the_valence_band_top_percent": {"La 5d": 47, "Ga 4p": 29, "La 4f": 10, "F 2p": 2, "Ga 4s": 1, "the rest": 10}, "shares_within_0.3_eV_of_the_conduction_band_bottom_percent": {"La 5d": 79, "Ga 4p": 7, "La 4f": 6, "F 2p": 4, "the rest": 3}, "shares_of_the_highest_filled_state_percent": {"La 5d": 57, "Ga 4p": 22, "La 4f": 11, "F 2p": 1, "the rest": 10}, "shares_of_the_lowest_empty_state_percent": {"La 5d": 82, "Ga 4p": 8, "F 2p": 4, "La 4f": 2, "the rest": 3}}, "structure": {"cell": {"a": 4.206, "c": 24.133}, "sites": [["La", "6c", 0, 0, 0.0923], ["Ga", "6c", 0, 0, 0.3476], ["F", "6c", 0, 0, 0.1959]], "relaxed_in": "r²SCAN", "starting_structure": "a calculated one from the Alexandria database"}, "ground_state": {"method": "r²SCAN", "program": "our DFT code", "energy_above_hull_meV_per_atom": 40, "magnetic_order": "none"}, "notes_on_the_results": {"notes": ["The remaining notes are on the crystal's structure and ground state.", "In r²SCAN, a gap as narrow as this crystal's is often half the real one, or less."]}, "run_times": {"this_property": ["Our DFT code, r²SCAN single point with density of states (6 atoms, 8×8×8 k-mesh, 15×15×15 k-mesh for the density of states): 14 s on 16 vCPUs (Intel Xeon)."]}}